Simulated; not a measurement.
{"formula": "CuMgP2O7", "space_group": "P-1", "property": "Bader charges", "method": {"name": "r²SCAN+U (U = 3 eV on Cu), with Bader's analysis of the density", "program": "our DFT code", "known_error": "In our tests on over 100 crystals, our DFT code's and VASP's mean charges of an element differed by 0.01 e in the median, and by about 0.3 e at most, in perchlorates, where our DFT code's match a calculation with all the electrons."}, "notes": ["Sites are numbered by element in the order of the structure's list, and are given only where an element's atoms differ by 0.05 e or more.", "A Bader charge is not an oxidation state: in a salt it's usually smaller, and in an alloy it also counts how the atoms share the space.", "Our own script averages the atoms' charges, and gives any maximum of the density on a bond between two like atoms of a non-metal or metalloid to those atoms.", "The remaining notes are on the crystal's structure and ground state.", "In our tests on ten oxides and oxychlorides of divalent Cu, the gap in r²SCAN with a U missed measured ones by 0.4 eV on average, and was from 1.0 too narrow to 0.4 too wide.", "r²SCAN+U can choose the wrong magnetic order, or give one to a crystal that really has none."], "caution": "The crystal's structure or ground state is in some doubt; see the notes after the results.", "structure": {"cell": {"a": 6.111, "b": 6.265, "c": 7.138, "alpha": 69.35, "beta": 76.2, "gamma": 80.93}, "sites": [["Cu", "2i", 0.1645, 0.0918, 0.2785], ["Mg", "2i", 0.4428, 0.2841, 0.6961], ["P", "2i", 0.1022, 0.6395, 0.173], ["P", "2i", 0.3389, 0.79, 0.7338], ["O", "2i", 0.1296, 0.2514, 0.8613], ["O", "2i", 0.1095, 0.3935, 0.3087], ["O", "2i", 0.1501, 0.9494, 0.6433], ["O", "2i", 0.2395, 0.7851, 0.231], ["O", "2i", 0.2487, 0.6239, 0.9548], ["O", "2i", 0.4496, 0.6299, 0.6141], ["O", "2i", 0.5075, 0.9367, 0.7506]], "relaxed_in": "r²SCAN+U (U = 3 eV on Cu)", "starting_structure": "a calculated one from the Alexandria database"}, "values": {"mean_charges_e": {"Cu": 1.35, "Mg": 1.78, "P": 3.89, "O": -1.56}, "charges_of_unlike_sites_e": {"O1": -1.6, "O2": -1.49, "O3": -1.49, "O4": -1.54, "O5": -1.62, "O6": -1.63, "O7": -1.54}, "mean_basin_volumes_Å3": {"Cu": 10.0, "Mg": 5.2, "P": 2.8, "O": 14.7}}, "ground_state": {"method": "r²SCAN+U", "program": "our DFT code", "energy_above_hull_meV_per_atom": 28, "magnetic_order": "antiferromagnetic"}, "notes_on_the_results": {"notes": ["The remaining notes are on the crystal's structure and ground state.", "The crystal lies 28 meV per atom above another structure of this formula, one from the Materials Project in space group P-1 too but with its atoms arranged differently."]}, "run_times": {"this_property": ["Our DFT code, r²SCAN+U single point with Bader charges (44 atoms, 84 k-points, spin-polarised): 86 s on 16 vCPUs (AMD EPYC)."]}}